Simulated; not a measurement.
{"formula": "Y5Pd4In", "space_group": "P4/mmm", "property": "electric field gradients and quadrupole couplings", "method": {"name": "r²SCAN", "program": "our DFT code", "known_error": "In our tests on 74 crystals, 83 quadrupole couplings of various elements lay typically 10% from the measured ones, and within 25% four times in five, though small ones can be far off."}, "notes": ["The gradients are for atoms at rest. Vzz is the tensor's principal value of largest size. A coupling is the size of eQVzz/h, for the isotope's tabulated quadrupole moment Q (Stone, IAEA, INDC(NDS)-0833, 2021). A site's number counts its element's sites in the structure's order.", "Spin–orbit coupling is left out, which can move the gradients at and beside In. In our tests it moved some heavy elements' by next to nothing, and Bi's in Bi₂Se₃ by over half."], "caution": "Some of these results are doubtful; see the notes after them.", "values": {"sites": {"Y1": {"Vzz_1e21_V_per_m2": 0.4, "asymmetry": 0.0}, "Y2": {"Vzz_1e21_V_per_m2": -0.5, "asymmetry": 0.0}, "Y3": {"Vzz_1e21_V_per_m2": null}, "Pd1": {"Vzz_1e21_V_per_m2": null}, "Pd2": {"Vzz_1e21_V_per_m2": 1.24, "asymmetry": 0.0, "isotope": "105Pd", "quadrupole_coupling_size_MHz": 19.9, "highest_NQR_line_MHz": 5.96}, "In": {"Vzz_1e21_V_per_m2": -9.18, "asymmetry": 0.0, "Vzz_axis": "along c", "isotope": "115In", "quadrupole_coupling_size_MHz": 171, "highest_NQR_line_MHz": 28.6}}}, "structure": {"cell": {"a": 3.514, "c": 18.162}, "sites": [["Y", "1a", 0, 0, 0], ["Y", "2g", 0, 0, 0.1924], ["Y", "2g", 0, 0, 0.3829], ["Pd", "2h", 0.5, 0.5, 0.0956], ["Pd", "2h", 0.5, 0.5, 0.2891], ["In", "1d", 0.5, 0.5, 0.5]], "relaxed_in": "r²SCAN", "starting_structure": "a calculated one from the Alexandria database"}, "ground_state": {"method": "r²SCAN", "program": "our DFT code", "energy_above_hull_meV_per_atom": 37, "magnetic_order": "none"}, "notes_on_the_results": {"notes": ["In 10²¹ V/m², Vzz comes out as +0.23 (asymmetry 0.00) at Y3 and +0.45 (asymmetry 0.00) at Pd1. That isn't given as a value, since it changes much with the k-points.", "By Löwdin's projections, In's p orbital along the axis of Vzz holds 0.96 electrons, and the two across it 0.76 each on average. These counts move charge from anions to cations, so they compare only between sites with like neighbours, and to about 0.03 electron. In our tests such counts followed large changes of a gradient, but not always those of about 10%.", "The gradient at Pd2 is what is left of large parts that cancel. In our repeats of gradients over 0.3 × 10²¹ V/m² that passed our other checks, our DFT code's and VASP's sizes differed by over a quarter at 3 of 36 sites of Pd and 12 of 55 of Pt.", "At Y1, Y2 and Pd2, a coarser mesh of k-points may change the gradient by up to a quarter, or by 0.04 × 10²¹ V/m² where it is small."]}, "run_times": {"this_property": ["Our DFT code, r²SCAN single point with electric field gradients, 2 runs (10 atoms): 10 s (900 k-points) and 17 s (1,734 k-points) on 16 vCPUs (AMD EPYC).", "Our DFT code, r²SCAN single point (10 atoms, 392 k-points): 39 s on 4 vCPUs (AMD EPYC).", "Together these used 9.8 vCPU-minutes."]}}